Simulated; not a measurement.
{"formula": "Be3Mn4Si3O12S", "space_group": "P-43n", "property": "refractive index and optical absorption", "method": {"name": "r²SCAN+U by independent particles, moved to HSE06's gap, without excitons, local fields, phonons or spin–orbit coupling", "program": "dft", "known_error": "We have no test on magnets, and in our tests on 54 other crystals with direct gaps over 1.2 eV, it missed the refractive index measured below the gap by 3% on average."}, "notes": ["In a magnet one shift for all transitions is crude, and those within an ion's own shell, which colour many such crystals, are missing. Its magnetic order, with its orbitals, has less symmetry than the given structure, and so adds to any difference between polarisations. Domains, or warmth, would average that part out.", "The onsets share the error of HSE06's gap. We have no test on such salts of divalent manganese, and in our tests on ten ionic halides without moments, to which it gave 4 to 6 eV, HSE06 was 1.1 to 2.6 eV narrower than the measured band gap.", "The remaining notes are on the crystal's structure and ground state.", "In our tests on oxides, the gap in r²SCAN with a U missed measured ones by 0.5 eV on average, and was about as often too wide as too narrow.", "r²SCAN+U can choose the wrong magnetic order, or give one to a crystal that really has none."], "caution": "Some of these results are doubtful; see the notes after them.", "values": {"refractive_index_at_long_wavelengths": 1.72, "electronic_permittivity": 2.97, "refractive_index_at_589_nm": 1.75, "abbe_number": 42, "onset_of_direct_absorption_at_1_per_μm_eV": 4.87, "onset_above_band_gap_eV": 0.13, "onset_of_direct_absorption_at_10_per_μm_eV": 5.81, "direct_absorption_at_589_nm_per_μm": 0, "efficiency_of_an_ideal_solar_cell_0.5_μm_thick_by_direct_absorption_percent": 0.0}, "measured": ["Measured: refractive index 1.739 (helvine, single crystal, at 589 nm, natural mineral)."], "structure": {"cell": {"a": 8.296}, "sites": [["Be", "6c", 0.25, 0.5, 0], ["Mn", "8e", 0.171, 0.171, 0.171], ["Si", "6d", 0.25, 0, 0.5], ["O", "24i", 0.0828, 0.3589, 0.6414], ["S", "2a", 0, 0, 0]], "relaxed_in": "r²SCAN+U (U = 1.7 eV on Mn)", "starting_structure": "a calculated one from the Materials Project"}, "ground_state": {"method": "r²SCAN+U", "program": "dft", "energy_above_hull_meV_per_atom": 0, "magnetic_order": "antiferromagnetic"}, "notes_on_the_results": {"notes": ["Every transition is moved up by 0.86 eV, which makes the least direct gap 4.77 eV, as in HSE06. The band gap in HSE06 is 4.74 eV, and without phonons nothing is absorbed between the two.", "The transition across r²SCAN+U's least direct gap, at Γ, is weak: its Kane energy 2|p|²/m is 0.97 eV, as a mean over polarisations. The first transition at that point whose mean Kane energy is 1 eV or more lies 1.54 eV higher.", "Some polarisation reaches 1 per μm at 4.81 eV, and at 5.05 eV all of them do, a spread of 0.24 eV.", "Up to 12 eV, the mean ε₂, smoothed by 0.1 eV, has peaks of 1.9 at 6.3 eV, 2.5 at 8.6 eV and 2.8 at 9.7 eV.", "The order of its spins splits polarisations that the given structure makes alike, so the spread of the onsets is unsure, and the birefringence may owe something to that order."]}, "run_times": {"this_property": ["HSE06 single point with band energies (46 atoms, 3×3×3 k-mesh, bands at 5 k-points, spin-polarised): 1.8 min on 32 vCPUs (AMD EPYC).", "r²SCAN+U single point with independent-particle optics (46 atoms, 5×5×5 k-mesh, 323 bands, k·p interpolation between the k-points, spin-polarised): 4.4 min on 16 vCPUs (AMD EPYC).", "r²SCAN+U single point with independent-particle optics (46 atoms, 5×5×5 k-mesh, 1 k-point for the optics, 116 empty bands, spin-polarised): 3.0 min on 16 vCPUs (AMD EPYC).", "Together these used 3.0 vCPU-hours."]}}